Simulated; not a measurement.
{"formula": "K2LiUBr6", "space_group": "Fm-3m", "property": "refractive index and optical absorption", "method": {"name": "r²SCAN+U by independent particles, moved to HSE06's gap, without excitons, local fields, phonons or spin–orbit coupling", "program": "dft", "known_error": "We have no test on magnets, and in our tests on 54 other crystals with direct gaps over 1.2 eV, it missed the refractive index measured below the gap by 3% on average."}, "notes": ["In a magnet one shift for all transitions is crude, and those within an ion's own shell, which colour many such crystals, are missing. With uranium, spin–orbit coupling could lower the edge by anything from almost nothing to about 1.2 eV, and no value from this spectrum is corrected for that. If p, d or f levels of uranium form a band edge, spin–orbit coupling mixes them, which can brighten a weak or forbidden transition, though not one that parity forbids. r²SCAN+U misplaces the f levels of uranium, so the transitions from or to them are unreliable.", "Spin–orbit coupling, which is left out, splits a partly filled f shell, and may change the gap and this spectrum markedly.", "The onsets share the error of HSE06's gap. We have no test on such magnets, and in our tests on four magnetic dioxides of actinides HSE06 missed the measured gap by 0.3 eV on average.", "The remaining notes are on the crystal's structure and ground state.", "The ground state's moments on uranium are the spins alone, without the orbital moments that spin–orbit coupling brings. The real moments on uranium, and their order, may be quite different, or they may vanish.", "In our tests on UO₂, CeO₂ and CeF₃, the gap in r²SCAN+U was about 1 to 3 eV too narrow (against the measured gaps in Chen and Kaltsoyannis, J. Phys. Chem. C 126, 11426, 2022; Lukens et al., Chemical Science, 2023; and Itoh et al., Journal of Luminescence, 2009).", "With spin–orbit coupling a gap in r²SCAN+U is usually too narrow, so it needn't be nearer the real one than the gap without.", "r²SCAN+U can choose the wrong magnetic order, or give one to a crystal that really has none."], "caution": "Some of these results are doubtful; see the notes after them.", "structure": {"cell": {"a": 11.146}, "sites": [["K", "8c", 0.25, 0.25, 0.25], ["Li", "4a", 0, 0, 0], ["U", "4b", 0.5, 0.5, 0.5], ["Br", "24e", 0.2414, 0, 0]], "relaxed_in": "r²SCAN+U (U = 1 eV on uranium)", "starting_structure": "a calculated one from the Alexandria database"}, "values": {"refractive_index_at_long_wavelengths": 1.78, "electronic_permittivity": 3.16, "refractive_index_at_589_nm": 1.84, "abbe_number": null, "onset_of_direct_absorption_at_1_per_μm_eV": 2.9, "onset_above_band_gap_eV": 0.3, "onset_of_direct_absorption_at_10_per_μm_eV": 3.0, "direct_absorption_at_589_nm_per_μm": 0, "efficiency_of_an_ideal_solar_cell_0.5_μm_thick_by_direct_absorption_percent": 4.7}, "ground_state": {"method": "r²SCAN+U", "program": "dft", "energy_above_hull_meV_per_atom": 82, "magnetic_order": "ferromagnetic", "kind_of_order_is_decided_in_this_method": false}, "notes_on_the_results": {"notes": ["Every transition is moved up by 0.39 eV, which makes the least direct gap 2.65 eV, as in HSE06. The band gap in HSE06 is 2.60 eV, and without phonons nothing is absorbed between the two.", "The transition across r²SCAN+U's least direct gap, at Γ, is forbidden or nearly so: its Kane energy 2|p|²/m is under 0.01 eV. The first transition at that point whose mean Kane energy is 1 eV or more lies 0.26 eV higher.", "Up to 10 eV, the mean ε₂, smoothed by 0.1 eV, has peaks of 1.0 at 3.1 eV, 4.0 at 6.6 eV and 5.7 at 8.7 eV.", "The index rises by 0.0673 from 656 to 486 nm, for an Abbe number of 12.5, which doesn't count, since the crystal absorbs at or near those wavelengths.", "Sunlight (AM1.5G) offers 5.1 mA/cm² above the band gap of 2.60 eV, of which a film 500 nm thick on a mirror, with no reflection at its front, absorbs 2.2. With only the radiative loss of a perfect absorber with that gap, a film's efficiency would be 4.7%.", "The remaining notes are on the crystal's structure and ground state.", "The magnetic order is undecided, since the lowest states are too close to rank with confidence. The spins lie 7.9 Å or more apart and hardly couple, so they would be paramagnetic at all but the lowest temperatures."]}, "run_times": {"this_property": ["HSE06 single point with band energies, 2 runs (10 atoms, 3×3×3 k-mesh, bands at 3 k-points, spin-polarised): 59 to 78 s each on 16 vCPUs (Intel Xeon).", "PBEsol+U single point, 3 runs (10 atoms, 2×2×2 k-mesh, spin-polarised): 7 to 17 s each on 4 vCPUs (Intel Xeon), summing to 34 s.", "PBEsol+U search for the lowest filling of the orbitals (10 atoms, 2×2×2 k-mesh, spin-polarised, light settings): 57 s on 4 vCPUs (Intel Xeon).", "r²SCAN+U single point with independent-particle optics, 2 runs (10 atoms, 128 k-points, spin-polarised): 52 s (1 k-point for the optics, 33 empty bands) and 8.6 min (72 empty bands, k·p interpolation between the k-points) on 4 vCPUs (Intel Xeon).", "Together these used 81 vCPU-minutes."]}}